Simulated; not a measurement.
{"material": "K on AlGaSb₂(001)", "family": "semiconductors under one contact", "design": {"semiconductor": "AlGaSb2", "face": "(001)", "contact": "K"}, "name": "K on AlGaSb₂(001)", "semiconductor": "AlGaSb2", "semiconductor_face": "(001)", "contact": "K", "contact_structure": "bcc", "contact_space_group": "Im-3m", "spin": "none, so any magnetic order is left out", "terminating_element": null, "segregated_element": null, "method": "Periodic cells of alternating semiconductor and contact, each with two interfaces and its own orientation of the contact, which takes the strain. The learned potential PET-MAD chose each cell's endings and arrangement. Our DFT code then relaxed all but the semiconductor's middle in r²SCAN (PAW, 480 eV). A barrier joins r²SCAN's Fermi level to the bulk's HSE06 band edges through the electrostatic potential in that middle, with spin–orbit coupling in the valence edge. It and the interface energy are means of the cell's two interfaces. The interface energy is against the bulk semiconductor and the strained contact, whose strain energy is the learned potential's, at the chemical potentials given, which are in the middle of any range that is left free, and against the pure element for any added atoms. That with no reservoir has each cell at the potentials that favour it least, of those that the two crystals allow with the difference between the two mixed elements held as given. A relaxation has settled once its forces are under 0.12 eV/Å and the next step promises under 0.03 eV, or once they are under 0.35 eV/Å and two steps have gained under 0.03 eV.", "check_against_measurements": {"summary": "The calculated electron barriers were compared with 84 published values, for cleanly laid metals and a few silicides on 16 semiconductors, and their difference between two semiconductors under one contact was 0.42 eV off (root mean square), or 0.38 eV without two partly finished cases. Diamond, SiC, GaN and ZnO were then set aside, as their barriers had been 0.6 to 1.2 eV off in separate checks of changing the contact, and on the other eleven it was 0.30 eV off, against 0.58 eV for predicting none, with barriers that were 0.16 eV too low on average, and nearly 0.4 eV on ZnS, ZnTe and CdTe. The difference between two contacts on one III–V crystal was worse than predicting none, and so was that between two nitrides or other such compounds on Si or Ge. On Ge, counting a later comparison, six of the seven contacts that were calculated under 0.35 eV measure 0.49 to 0.60. The ordered alloys, InAs, GaSb, AlSb, AlP, BP, BAs, BeTe, CdSe, the polar faces of CdS, compound contacts on any of these but Si and Ge, hole barriers, interface energies and the effect of changing the face are unchecked.", "properties": {"electron barrier": {"bar": "missed, with an error in a change of 0.42 eV, against a bar of 0.40 and 1.50 for predicting no change, once two partly finished cases are counted", "least_change_taken_as_resolved": "0.45 eV"}}, "failed": {"a barrier's change between two contacts on one III–V crystal": "an error in a change of 0.22 eV, against a bar of 0.40 and 0.17 for predicting no change", "a barrier's change between two nitrides or other such compounds on Si or Ge": "an error in a change of 0.36 eV, against a bar of 0.40 and 0.26 for predicting no change"}}, "notes": ["every interface is clean and at 0 K; the search lets the outer 3 to 4 Å of each crystal mix, which for a reactive metal can take up most or all of the contact, as that may be only 11 Å thick", "the search is short and can miss the lowest arrangement, and the barriers have no image lowering or band bending", "the k-mesh is shifted to leave out the zone's centre, so states at a band's very edge aren't sampled; a negative barrier means that the Fermi level lies in the band, and its size is rough", "VASP supplied the band edges' small steps from the k-mesh to the true extrema, and the spin–orbit shift", "the two mixed elements' chemical potentials differ as the energies of formation of AlSb and GaSb do, or as nearly as the contact allows", "AlGaSb₂ is an ordered crystal, which stands for the alloy with equal parts", "a parent compound's calculated gap is 0.2 to 0.4 eV too narrow, so this crystal's is probably narrower than the real alloy's"], "caution": "Some of these results are doubtful; see the notes after them.", "electron_barrier_eV": 0.15, "hole_barrier_eV": 0.69, "hse06_band_gap_eV": 0.85, "interface_energy_J_per_m2": -0.58, "interface_energy_with_no_reservoir_J_per_m2": -0.45, "values_are": "means over the cells", "cells_without_a_result": 0, "barrier_standard_error_eV": 0.14, "barrier_standard_error_is": "from the 0.14 eV by which such a contact's cells usually scatter", "chemical_potentials_against_the_elements_eV": {"Al": -0.3, "Ga": -0.23, "Sb": -0.23, "K": 0.0}, "cells": [{"contact_face": "(110)", "contact_strains_percent": [-0.1, -5.8], "area_angstrom2": 114.0, "formula": "Al24Ga24K25Sb56", "electron_barrier_eV": 0.15, "hole_barrier_eV": 0.69, "interface_energy_J_per_m2": -0.58, "rough_electron_barriers_at_the_semiconductors_upper_and_lower_faces_from_the_field_in_its_middle_eV": [0.06, 0.25], "k_mesh": [4, 2, 1], "largest_force_eV_per_angstrom": 0.064, "relaxation_settled": true, "thickest_mixed_layer_angstrom": 3.3, "contact_atoms": 25, "contact_atoms_over_3.6_angstrom_from_the_semiconductors": 8, "structure_from_the_learned_potential": {"lattice_angstrom": [[8.716, 0.0, 0.0], [0.0, 13.075, 0.0], [-2.072, 1.929, 40.552]], "species": ["Sb", "K", "K", "K", "K", "K", "K", "K", "Sb", "Sb", "Sb", "Sb", "Sb", "Sb", "Al", "Al", "Al", "Al", "Al", "Al", "Sb", "Sb", "Sb", "Sb", "Sb", "Sb", "Ga", "Ga", "Ga", "Ga", "Ga", "Ga", "Sb", "Sb", "Sb", "Sb", "Sb", "Sb", "Al", "Al", "Al", "Al", "Al", "Al", "Sb", "Sb", "Sb", "Sb", "Sb", "Sb", "Ga", "Ga", "Ga", "Ga", "Ga", "Ga", "Sb", "Sb", "Sb", "Sb", "Sb", "Sb", "Al", "Al", "Al", "Al", "Al", "Al", "Sb", "Sb", "Sb", "Sb", "Sb", "Sb", "Ga", "Ga", "Ga", "Ga", "Ga", "Ga", "Sb", "Sb", "Sb", "Sb", "Sb", "Sb", "Al", "Al", "Al", "Al", "Al", "Al", "Sb", "Sb", "Sb", "Sb", "Sb", "Sb", "Ga", "Ga", "Ga", "Ga", "Ga", "Ga", "Sb", "Sb", "Sb", "Sb", "Sb", "Sb", "K", "K", "K", "K", "K", "K", "Sb", "K", "K", "K", "K", "K", "K", "K", "K", "K", "K", "K", "K"], "cartesian_positions_angstrom": [[5.66, 0.696, -16.603], [4.486, 4.052, -15.529], [8.234, 11.192, -14.874], [8.461, 2.21, -14.48], [8.696, 6.33, -14.33], [4.395, 11.101, -13.577], [4.343, 6.994, -13.28], [4.396, 1.63, -13.274], [2.152, 4.324, -12.589], [6.527, 4.365, -12.506], [1.459, 8.759, -12.334], [7.228, 8.765, -12.291], [1.435, 13.057, -12.267], [7.232, 13.072, -12.128], [2.018, 6.415, -10.876], [2.03, 2.296, -10.838], [6.666, 6.442, -10.824], [1.963, 10.889, -10.717], [6.671, 2.327, -10.766], [6.755, 10.884, -10.645], [4.347, 10.891, -9.398], [4.336, 6.581, -9.406], [4.34, 2.142, -9.377], [8.718, 6.476, -9.147], [0.016, 2.266, -9.113], [0.026, 10.881, -8.955], [0.001, 0.072, -7.629], [8.718, 4.376, -7.59], [8.72, 8.637, -7.621], [4.354, 0.001, -7.763], [4.353, 4.365, -7.802], [4.35, 8.709, -7.768], [6.537, 13.075, -6.152], [6.537, 4.358, -6.152], [6.537, 8.716, -6.152], [2.179, 0.0, -6.152], [2.179, 4.358, -6.152], [2.179, 8.716, -6.152], [6.537, 10.896, -4.608], [6.537, 2.179, -4.608], [6.537, 6.537, -4.608], [2.179, 10.896, -4.608], [2.179, 2.179, -4.608], [2.179, 6.537, -4.608], [0.0, 10.896, -3.064], [8.716, 2.179, -3.064], [8.716, 6.537, -3.064], [4.358, 10.896, -3.064], [4.358, 2.179, -3.064], [4.358, 6.537, -3.064], [0.0, 0.0, -1.532], [8.716, 4.358, -1.532], [8.716, 8.716, -1.532], [4.358, 0.0, -1.532], [4.358, 4.358, -1.532], [4.358, 8.716, -1.532], [6.537, 13.075, 0.0], [6.537, 4.358, 0.0], [6.537, 8.716, 0.0], [2.179, 0.0, 0.0], [2.179, 4.358, 0.0], [2.179, 8.716, 0.0], [6.537, 10.896, 1.544], [6.537, 2.179, 1.544], [6.537, 6.537, 1.544], [2.179, 10.896, 1.544], [2.179, 2.179, 1.544], [2.179, 6.537, 1.544], [0.0, 10.896, 3.088], [8.716, 2.179, 3.088], [8.716, 6.537, 3.088], [4.358, 10.896, 3.088], [4.358, 2.179, 3.088], [4.358, 6.537, 3.088], [0.0, 0.0, 4.62], [8.716, 4.358, 4.62], [8.716, 8.716, 4.62], [4.358, 0.0, 4.62], [4.358, 4.358, 4.62], [4.358, 8.716, 4.62], [6.537, 13.075, 6.152], [6.537, 4.358, 6.152], [6.537, 8.716, 6.152], [2.179, 0.0, 6.152], [2.179, 4.358, 6.152], [2.179, 8.716, 6.152], [6.528, 10.881, 7.731], [6.535, 2.191, 7.756], [6.532, 6.54, 7.57], [2.174, 10.886, 7.75], [2.179, 2.184, 7.759], [2.18, 6.54, 7.575], [4.36, 6.553, 9.005], [8.711, 6.557, 8.995], [8.693, 10.874, 9.339], [4.365, 10.884, 9.348], [4.36, 2.181, 9.379], [-0.005, 2.181, 9.373], [8.716, 4.572, 10.666], [4.373, 4.561, 10.676], [4.364, 8.544, 10.698], [8.709, 8.535, 10.7], [4.471, 13.042, 10.983], [8.597, 13.03, 10.965], [2.192, 5.117, 12.229], [6.543, 5.064, 12.266], [6.531, 7.988, 12.283], [2.187, 8.049, 12.272], [2.164, 12.623, 12.349], [6.537, 13.011, 12.663], [0.154, 2.423, 13.274], [4.216, 2.378, 13.388], [4.345, 10.532, 13.784], [8.714, 10.473, 13.683], [8.749, 6.469, 14.674], [4.361, 6.45, 14.698], [2.045, 0.132, 15.192], [-1.594, 13.255, 16.191], [2.377, 11.351, 18.091], [2.552, 2.573, 17.575], [2.247, 6.974, 18.828], [6.876, 4.284, 18.128], [6.526, 8.926, 18.238], [1.51, 0.155, 22.652], [5.459, 1.045, 21.374], [5.198, 5.156, 22.065], [4.17, 9.699, 22.421], [1.042, 3.912, 21.861], [8.534, 9.039, 22.234]]}, "structure_relaxed_in_r2scan": {"lattice_angstrom": [[8.716, 0.0, 0.0], [0.0, 13.075, 0.0], [-2.063, 1.946, 40.593]], "species": ["Sb", "K", "K", "K", "K", "K", "K", "K", "Sb", "Sb", "Sb", "Sb", "Sb", "Sb", "Al", "Al", "Al", "Al", "Al", "Al", "Sb", "Sb", "Sb", "Sb", "Sb", "Sb", "Ga", "Ga", "Ga", "Ga", "Ga", "Ga", "Sb", "Sb", "Sb", "Sb", "Sb", "Sb", "Al", "Al", "Al", "Al", "Al", "Al", "Sb", "Sb", "Sb", "Sb", "Sb", "Sb", "Ga", "Ga", "Ga", "Ga", "Ga", "Ga", "Sb", "Sb", "Sb", "Sb", "Sb", "Sb", "Al", "Al", "Al", "Al", "Al", "Al", "Sb", "Sb", "Sb", "Sb", "Sb", "Sb", "Ga", "Ga", "Ga", "Ga", "Ga", "Ga", "Sb", "Sb", "Sb", "Sb", "Sb", "Sb", "Al", "Al", "Al", "Al", "Al", "Al", "Sb", "Sb", "Sb", "Sb", "Sb", "Sb", "Ga", "Ga", "Ga", "Ga", "Ga", "Ga", "Sb", "Sb", "Sb", "Sb", "Sb", "Sb", "K", "K", "K", "K", "K", "K", "Sb", "K", "K", "K", "K", "K", "K", "K", "K", "K", "K", "K", "K"], "cartesian_positions_angstrom": [[5.66, 0.677, -16.603], [4.508, 4.057, -15.556], [8.23, 11.205, -14.893], [8.469, 2.242, -14.47], [8.699, 6.308, -14.331], [4.383, 11.102, -13.634], [4.335, 6.961, -13.323], [4.394, 1.653, -13.29], [2.144, 4.32, -12.588], [6.526, 4.367, -12.509], [1.459, 8.755, -12.325], [7.213, 8.758, -12.281], [1.442, 13.061, -12.257], [7.232, 13.075, -12.119], [2.013, 6.387, -10.894], [2.031, 2.323, -10.854], [6.659, 6.411, -10.839], [1.95, 10.883, -10.71], [6.672, 2.356, -10.783], [6.755, 10.88, -10.639], [4.344, 10.893, -9.371], [4.331, 6.573, -9.394], [4.342, 2.152, -9.367], [8.713, 6.474, -9.16], [0.014, 2.262, -9.124], [0.019, 10.882, -8.94], [0.002, 0.079, -7.627], [8.719, 4.375, -7.603], [8.722, 8.627, -7.621], [4.354, 0.018, -7.762], [4.354, 4.366, -7.798], [4.349, 8.694, -7.767], [6.537, 13.075, -6.152], [6.537, 4.358, -6.152], [6.537, 8.716, -6.152], [2.179, 0.0, -6.152], [2.179, 4.358, -6.152], [2.179, 8.716, -6.152], [6.537, 10.896, -4.608], [6.537, 2.179, -4.608], [6.537, 6.537, -4.608], [2.179, 10.896, -4.608], [2.179, 2.179, -4.608], [2.179, 6.537, -4.608], [0.0, 10.896, -3.064], [8.716, 2.179, -3.064], [8.716, 6.537, -3.064], [4.358, 10.896, -3.064], [4.358, 2.179, -3.064], [4.358, 6.537, -3.064], [0.0, 0.0, -1.532], [8.716, 4.358, -1.532], [8.716, 8.716, -1.532], [4.358, 0.0, -1.532], [4.358, 4.358, -1.532], [4.358, 8.716, -1.532], [6.537, 13.075, 0.0], [6.537, 4.358, 0.0], [6.537, 8.716, 0.0], [2.179, 0.0, 0.0], [2.179, 4.358, 0.0], [2.179, 8.716, 0.0], [6.537, 10.896, 1.544], [6.537, 2.179, 1.544], [6.537, 6.537, 1.544], [2.179, 10.896, 1.544], [2.179, 2.179, 1.544], [2.179, 6.537, 1.544], [0.0, 10.896, 3.088], [8.716, 2.179, 3.088], [8.716, 6.537, 3.088], [4.358, 10.896, 3.088], [4.358, 2.179, 3.088], [4.358, 6.537, 3.088], [0.0, 0.0, 4.62], [8.716, 4.358, 4.62], [8.716, 8.716, 4.62], [4.358, 0.0, 4.62], [4.358, 4.358, 4.62], [4.358, 8.716, 4.62], [6.537, 13.075, 6.152], [6.537, 4.358, 6.152], [6.537, 8.716, 6.152], [2.179, 0.0, 6.152], [2.179, 4.358, 6.152], [2.179, 8.716, 6.152], [6.53, 10.878, 7.741], [6.534, 2.196, 7.77], [6.537, 6.54, 7.58], [2.177, 10.885, 7.758], [2.18, 2.187, 7.775], [2.185, 6.539, 7.584], [4.364, 6.562, 9.03], [8.718, 6.568, 9.022], [8.698, 10.868, 9.336], [4.365, 10.878, 9.347], [4.362, 2.189, 9.386], [-0.006, 2.191, 9.377], [8.715, 4.572, 10.682], [4.373, 4.562, 10.694], [4.371, 8.556, 10.717], [8.71, 8.55, 10.722], [4.467, 13.037, 10.987], [8.598, 13.027, 10.961], [2.189, 5.108, 12.233], [6.544, 5.069, 12.256], [6.534, 8.012, 12.274], [2.192, 8.052, 12.256], [2.161, 12.56, 12.33], [6.542, 12.974, 12.64], [0.129, 2.43, 13.322], [4.238, 2.373, 13.45], [4.344, 10.525, 13.915], [8.722, 10.446, 13.818], [8.748, 6.478, 14.724], [4.373, 6.451, 14.756], [2.044, 0.143, 15.142], [-1.596, 13.298, 16.22], [2.298, 11.328, 18.058], [2.57, 2.62, 17.506], [2.301, 6.969, 18.856], [6.888, 4.364, 18.192], [6.545, 8.988, 18.341], [1.492, 0.13, 22.688], [5.42, 0.99, 21.361], [5.227, 5.143, 22.091], [4.202, 9.668, 22.326], [1.07, 3.913, 21.86], [8.563, 8.966, 22.208]]}}], "notes_on_the_results": {"notes": ["in cell 1 the two interfaces together are rich in the semiconductor's anions, as the search could choose among a face's endings and add atoms; a real contact with fewer to draw on could have another barrier", "at electron barriers under 0.15 eV the Fermi level is inside r²SCAN's own conduction band, whose electrons may hold the barrier up", "in its cell the two crystals have mixed, so the interface isn't abrupt: the barrier there is that of the mixed layer found, and not of the contact's own crystal and face, and the interface energy includes the heat of that reaction, as far as this thin cell and short search let it go", "the search could add or remove atoms at the chemical potentials given, as if from a reservoir, and the interface energy includes what that gained; had the two crystals been their only source, with pure elements left over or the alloy's proportions shifted, the same cells would give −0.45 J/m², or less if those elements reacted in turn", "in cell 1 the thin contact has sheared, changed its structure or lost its order, as most atoms in its middle have left its crystal's sites, and the interface energy includes what that gained", "along (001) this ordered alloy is a stack of pure planes, and the search tried only three of each face's four endings, so which parent compound's layer meets the contact, and a surplus of up to a plane, may come from that limit or from only a slight preference"]}, "run_times": ["structure search with the learned potential PET-MAD (129 atoms): 591 s on 16 vCPUs (Intel Xeon).", "r²SCAN relaxation in our DFT code (129 atoms): 192 s on 16 vCPUs (AMD EPYC).", "r²SCAN single point in our DFT code (129 atoms): 395 s on 60 vCPUs (Intel Xeon)."]}